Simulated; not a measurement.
{"formula": "C13H20O7", "space_group": "P2_1", "property": "band gap", "method": {"name": "HSE06, without phonons or spin–orbit coupling, but for the values that name the coupling", "program": "dft", "known_error": "In our tests on crystals of molecules or rare-gas atoms, HSE06's gap was 2 to 4.6 eV narrower than our G₀W₀'s and 3.8 narrower than one measured band gap, though 0.3 above one edge of absorption."}, "notes": ["Coordinates of k are in the reciprocal axes of the conventional cell."], "values": {"band_gap_eV": 6.21, "gap_type": "indirect, but nearly direct", "valence_top_at": "Γ", "conduction_bottom_at": "zone-boundary point k = (0.5, 0, 0)", "least_direct_gap_eV": 6.24, "least_direct_gap_at": "Γ", "band_gap_with_spin_orbit_eV": 6.21}, "structure": {"cell": {"a": 7.497, "b": 9.901, "c": 9.104, "beta": 103.03}, "sites": [["C", "2a", 0.0378, 0, 0.2427], ["C", "2a", 0.0435, 0.6775, 0.6126], ["C", "2a", 0.1275, 0.5458, 0.207], ["C", "2a", 0.1935, 0.2927, 0.5524], ["C", "2a", 0.2455, 0.6948, 0.6873], ["C", "2a", 0.2591, 0.2159, -0.0023], ["C", "2a", 0.2726, 0.8065, 0.8074], ["C", "2a", 0.3545, 0.7454, 0.5761], ["C", "2a", 0.3588, 0.695, 0.1732], ["C", "2a", 0.3758, 0.8944, 0.6069], ["C", "2a", 0.4234, 0.7742, 0.9465], ["C", "2a", 0.421, 0.8388, 0.191], ["C", "2a", 0.4563, 0.8838, 0.0635], ["H", "2a", -0.0021, 0.5467, 0.2419], ["H", "2a", 0.0269, 0.6005, 0.5224], ["H", "2a", 0.0796, 0.9348, 0.3416], ["H", "2a", 0.1044, 0.4775, 0.8132], ["H", "2a", 0.1245, 0.9796, 0.1644], ["H", "2a", 0.1099, 0.495, 0.0978], ["H", "2a", 0.1469, 0.8291, 0.8438], ["H", "2a", 0.1558, 0.1873, 0.0586], ["H", "2a", 0.174, 0.2522, 0.6598], ["H", "2a", 0.2296, 0.4912, 0.2909], ["H", "2a", 0.2493, 0.3945, 0.5694], ["H", "2a", 0.2142, 0.307, 0.9322], ["H", "2a", 0.2881, 0.2278, 0.5099], ["H", "2a", 0.2871, 0.7287, 0.4581], ["H", "2a", 0.2786, 0.1349, 0.9209], ["H", "2a", 0.2986, 0.5993, 0.7386], ["H", "2a", 0.4309, 0.8939, 0.2955], ["H", "2a", 0.449, 0.6241, 0.2481], ["H", "2a", 0.4906, 0.7004, 0.5965], ["H", "2a", 0.504, 0.983, 0.0402], ["O", "2a", 0.0222, 0.3022, 0.4465], ["O", "2a", 0.0602, 0.1384, 0.2829], ["O", "2a", 0.181, 0.6834, 0.1966], ["O", "2a", 0.3238, 0.9262, 0.7356], ["O", "2a", 0.3636, 0.6613, 0.0209], ["O", "2a", 0.4313, 0.9802, 0.5342], ["O", "2a", 0.4228, 0.2396, 0.1092]], "relaxed_in": "r²SCAN+rVV10", "starting_structure": "a measured one from the Crystallography Open Database"}, "ground_state": {"method": "r²SCAN+rVV10", "program": "dft", "energy_above_hull_meV_per_atom": 240, "band_gap_eV": 4.94, "magnetic_order": "none"}, "notes_on_the_results": {"notes": ["Spin–orbit coupling doesn't change the gap in r²SCAN on this structure, and so is taken not to change HSE06's.", "The remaining notes are on the crystal's structure and ground state.", "Its volume ends 6% smaller than in the measured structure from which it began. The calculation leaves out thermal and zero-point expansion."]}, "run_times": {"this_property": ["HSE06 single point with band energies (80 atoms, 12 k-points, bands at 8 k-points): 37 s on 32 vCPUs (Intel Xeon).", "r²SCAN single point, 2 runs (80 atoms): 7 s (16 k-points) and 33 s (60 k-points) on 16 vCPUs.", "r²SCAN single point with band energies, 2 runs (80 atoms, 16 k-points): 31 s (bands at 25 k-points) and 37 s (bands at 69 k-points) on 16 vCPUs.", "r²SCAN+SOC single point with band energies (80 atoms, 16 k-points, with a search for the band edges over many further k-points): 2.7 min on 16 vCPUs (AMD EPYC).", "Together these used 91 vCPU-minutes.", "Of these, the runs added for a study of the band edges with spin–orbit coupling (methods run: r²SCAN, r²SCAN+SOC) used 71 vCPU-minutes.", "A calculation may also rest on runs that weren't added for it."]}}